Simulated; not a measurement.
{"formula": "TaZn3Ga3", "space_group": "R-3m", "property": "optical response and colour of a metal", "method": {"name": "r²SCAN", "program": "dft", "known_error": "In our tests on 21 metals, its reflectance near 633 nm missed the measured one by 4 percentage points in the median, but by 19 to 28 in copper, TiN and AuAl₂, and in an earlier test by 38 in VN."}, "notes": ["The spectrum is that of independent particles, without local fields or spin–orbit coupling. The free electrons' damping isn't calculated, but taken as 0.1 eV. The transitions between bands are smeared by 0.1 eV, and their lifetimes, which would smooth peaks and dips, are left out.", "A reflectance is a flat surface's at normal incidence, and the colour is that of its mirror reflection in daylight. They and ε are means over polarisations. The film is free-standing and has that mean ε, and the sunlight is AM1.5G. The sphere is far smaller than the wavelength, and a value for a range is a mean over photon energy. The dip is the lowest clear local minimum from 390 to 750 nm, and its place is only rough.", "The lowest plasmon is taken as the first energy at which ε₁ rises through zero with an ε₂ under 2, or under 5 if that zero is sharp. The strongest peak of energy loss can lie far higher. Over 8 eV ε₁ often grazes zero, so the plasmon can be many eV wide, and another zero could have counted. Its energy hasn't been tested against measurement."], "structure": {"cell": {"a": 5.405, "c": 13.778}, "sites": [["Ta", "3a", 0, 0, 0], ["Zn", "9d", 0.5, 0, 0.5], ["Ga", "9e", 0.5, 0, 0]], "relaxed_in": "r²SCAN", "starting_structure": "a calculated one, made by putting other elements into a structure from the Materials Project or the Crystallography Open Database and relaxing it with the learned potential PET-OMat"}, "values": {"unscreened_plasma_energy_of_free_electrons_eV": 5.81, "least_unscreened_plasma_energy_over_polarisations_eV": 5.05, "polarisation_of_plasmon_and_onset": "across c", "lowest_plasmon_eV": 14.4, "interband_onset_eV": null, "reflectance_percent": {"450 nm": 49, "550 nm": 45, "633 nm": 39, "650 nm": 39}, "permittivity_at_633_nm": {"ε1": 7.8, "ε2": 12}, "dip_in_reflectance": {"wavelength_nm": 660, "reflectance_percent": 39}, "interband_ε2": {"0.5 eV": 37, "0.75 eV": 34, "1 eV": 18, "1.25 eV": 11, "1.5 eV": 11, "2 eV": 12, "3 eV": 22, "5 eV": 11}, "colour_CIELAB": {"L*": 73, "a*": -2, "b*": -5, "C*": 6}, "sunlight_absorbed_by_an_opaque_piece_percent": 44, "daylight_through_a_10_nm_film_percent": 27, "width_of_hyperbolic_range_eV": 0.0, "absorption_of_a_small_sphere_in_water_um2_per_um3": {"400 to 700 nm": 11, "700 to 1350 nm": 8.5}, "mean_interband_ε2_from_800_to_2500_nm": 21}, "ground_state": {"method": "r²SCAN", "program": "dft", "energy_above_hull_meV_per_atom": 0, "magnetic_order": "none"}, "notes_on_the_results": {"notes": ["The free electrons' plasma energy is 5.81 eV (6.2 across c and 5.1 along c). The plasmon is given for light polarised across c, where the crystal conducts best. That polarisation's ε₁ first rises through zero at 1.73 eV, but with an ε₂ of 10 that is too damped to count as a plasmon. The lowest zero that is sharp, or has little loss, is the plasmon at 14.40 eV.", "Up to 8 eV, the mean ε₂ of the transitions between bands has local peaks of 40 at 0.6 eV and 22 at 3.0 eV. For light polarised across c, the ε₂ of the transitions between bands is already over 1 at 0.3 eV, the lowest energy that is looked at, so no onset is given. A clear window, in which it stays under 1 just above the plasmon, is looked for only where the plasmon lies under 5 eV.", "At 633 nm, depending on the polarisation, it reflects 38% across c and 43% along c, a contrast of 5 points.", "Between 0.5 and 5 eV, a small sphere of it in water absorbs with its most prominent peak at 1.66 eV, where its cross-section for each volume is 14 μm² per μm³ and ε is −1.8 + 10i for the polarisation that absorbs most. By 5 eV that cross-section has risen further, to 51. The sphere's plasmon needs ε₁ near −3.5 and a small ε₂.", "From 3.09 eV to 3.77 eV, ε₁ is negative for one polarisation and positive for another, and that is the widest of several such stretches. But to count as hyperbolic it has to be larger in size than ε₂ in both, and no such range is 0.05 eV wide. Within that stretch it comes nearest at 3.60 eV, where ε is 2.5 + 18i across c and −2.9 + 20i along c."]}, "run_times": {"this_property": ["r²SCAN single point with independent-particle optics (7 atoms, 8×8×8 k-mesh, 41 empty bands): 22 min on 4 vCPUs (AMD EPYC)."]}}